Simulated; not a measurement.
{"formula": "ZnTe", "space_group": "P6_3mc", "property": "point defect", "of": {"defect": "F on Te's site", "site": ["Te", "2b", "1/3", "2/3", 0.8438]}, "method": {"name": "HSE06 supercell at one k-point, with the atoms held where r²SCAN+rVV10 left them after a search in PBEsol, and corrected for its size", "program": "VASP 6.6.1, with our DFT code for the band gap and the permittivities, and pydefect 0.10.1 for the correction"}, "notes": ["Charges from +1 to −1 were calculated, in a supercell of 112 atoms whose images lie 11.4 Å apart. There, at one mean-value k-point, away from Γ, VASP relaxed 13 defect structures with PBEsol, and then, with r²SCAN+rVV10, the best at each charge that the defect held. A relaxation stops, often at its first step in the second functional, once it is predicted to gain under 4 meV more in the first or 8 meV in the second, and that gain is counted. One that runs out of steps may have up to 50 meV left. The size correction (after Kumagai and Oba) uses a static permittivity of 10.2 to 10.3 by axis. Of three sites it is on the one that is lowest at a charge of +1, by 0.03 and 0.04 eV in PBEsol. Its other charges were started only there, and on another site its levels may differ. Of the four sites that Te has, only three were calculated.", "Only the nearest neighbours are listed, so longer bonds may be left out.", "The remaining notes are on the crystal's structure and ground state.", "A crystal with this formula and space group has been made, but this one began from another, predicted structure, and needn't have the same arrangement of atoms.", "The gap in r²SCAN+rVV10 is typically 20 to 30% too narrow, by our tests.", "With spin–orbit coupling a gap in r²SCAN+rVV10 is usually too narrow, so it needn't be nearer the real one than the gap without."], "caution": "Some of these results are doubtful; see the notes after them.", "values": {"host_band_gap_eV": 2.33, "stable_charges": [1, -1], "transition_levels": [{"charges": "+1/-1", "above_valence_band_eV": 1.38, "below_conduction_band_eV": 0.95}]}, "structure": {"cell": {"a": 4.297, "c": 28.127}, "sites": [["Zn", "2a", 0, 0, 0], ["Zn", "2b", "1/3", "2/3", 0.1248], ["Zn", "2b", "1/3", "2/3", 0.3752], ["Zn", "2b", "1/3", "2/3", 0.7499], ["Te", "2a", 0, 0, 0.0936], ["Te", "2b", "1/3", "2/3", 0.2184], ["Te", "2b", "1/3", "2/3", 0.4687], ["Te", "2b", "1/3", "2/3", 0.8438]], "relaxed_in": "r²SCAN+rVV10", "starting_structure": "a guess, made by putting other elements into another crystal's structure, and relaxing or resizing it with learned potentials"}, "ground_state": {"method": "r²SCAN+rVV10", "program": "our DFT code", "energy_above_hull_meV_per_atom": 0, "magnetic_order": "none"}, "notes_on_the_results": {"notes": ["VASP then ran HSE06 on four of the defect's structures and on the perfect cell, with the atoms held. Those are the states that were stable in r²SCAN or might become so, and the hybrid hasn't tested any other charge. The valence-band top is the perfect cell's highest level, moved by r²SCAN's step from its k-point to the true top, and the gap of 2.3 eV is HSE06's by our DFT code. These values leave out spin–orbit coupling, which narrows the ground state's gap by 0.27 eV.", "As the Fermi level rises through the gap, the defect's charge goes from +1 to −1. (+1/−1) lies 1.38 eV above the valence-band top and 0.95 eV below the conduction-band bottom. It takes more than one electron at once (negative U), and there the charge 0 lies 0.54 eV higher.", "Counting from the valence-band top, the study from r²SCAN+rVV10's energies, in the same gap, has (+1/−1) at 1.21 eV.", "At a charge of +1, it has 2 Zn at 2.01 Å, where Te had 4 Zn at 2.64 Å (of which 2 Zn are now 3.71 to 3.85 Å away), and lies 0.9 Å off the site. At a charge of −1, it has 3 Zn at 2.00 to 2.78 Å, where Te had 4 Zn at 2.64 Å (of which 1 Zn is now 3.19 Å away), and lies 1.1 Å off the site, and one Zn atom has moved 1.3 Å towards the defect's site.", "Another form of this crystal is 1 meV per atom lower, so this one may be unstable to a distortion that this supercell can't hold."], "on_the_method": {"known_error": "Twenty donors' levels were 0.13 eV from measured ones on average, but the eight deeper than 0.1 eV were 0.3 off and the worst 1.2."}}, "run_times": {"this_property": ["Our DFT code, r²SCAN single point, 2 runs (16 atoms): 14 s (27 k-points) and 42 s (162 k-points) on 4 vCPUs (AMD EPYC).", "Our DFT code, r²SCAN single point with band energies (16 atoms, 27 k-points, bands at 32 k-points): 18 s on 16 vCPUs (AMD EPYC).", "Our DFT code, r²SCAN single point with band energies (16 atoms, 27 k-points, bands at 3 k-points): 12 s on 4 vCPUs (AMD EPYC).", "Our DFT code, HSE06 single point with band energies (16 atoms, 27 k-points, bands at 1 k-point): 2.3 min on 16 vCPUs (Intel Xeon).", "Our DFT code, r²SCAN single point with band energies (16 atoms, 49 k-points, bands at 4 k-points): 15 s on 4 vCPUs (Intel Xeon).", "Our DFT code, r²SCAN DFPT Γ-point phonons, permittivity and Born charges with their ground state (16 atoms, 49 k-points, 200-point k-mesh for the density and further k-points of its own for the field's response): 2.6 min on 16 vCPUs (Intel Xeon).", "pydefect, finite-size charge corrections, 21 runs: 2 to 6 s each on 4 vCPUs (AMD EPYC), summing to 69 s.", "Its runs, timed or not, include those on the perfect crystal, and the semilocal search for the defect's structures."]}}